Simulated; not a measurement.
{"formula": "AgZnGaSe3", "space_group": "Cm", "property": "surface energy and band edges", "of": {"face": "(0 0 1)", "terminations": ["Se, with Zn at 0.31 Å beneath it as cut", "Ag, with Se at 0.44 Å beneath it as cut"]}, "method": {"name": "r²SCAN+rVV10 on a slab", "program": "dft"}, "notes": ["The cut breaks 7.4 Ag–Se (2.63 Å) and 3.7 Zn–Se (2.48 Å) bonds per nm², for the two new faces together.", "The slab's two sides differ, so its energy and stress are their means, and any pair of numbers is in the order of the terminations.", "The slab is bare and stoichiometric. A learned potential (PET-OMat) chose its cut.", "The remaining notes are on the crystal's structure and ground state.", "r²SCAN+rVV10 puts Cu's and Ag's filled d levels too high, so such a compound's gap is typically 0.6 to 1.1 eV too narrow, and can close."], "caution": "Some of these results are doubtful; see the notes after them.", "values": {"mean_surface_energy_J_per_m2": null, "ionisation_energy_eV": null, "electron_affinity_eV": null}, "structure": {"cell": {"a": 13.524, "b": 3.984, "c": 5.9, "beta": 116.03}, "sites": [["Ag", "2a", 0, 0, 0], ["Zn", "2a", 0.3318, 0, 0.345], ["Ga", "2a", 0.6635, 0, 0.6589], ["Se", "2a", 0.1752, 0, 0.9169], ["Se", "2a", 0.4972, 0, 0.2873], ["Se", "2a", 0.8212, 0, 0.5713]], "relaxed_in": "r²SCAN+rVV10", "starting_structure": "a calculated one, made by putting other elements into a structure from the Materials Project or the Crystallography Open Database and relaxing it with the learned potential PET-OMat", "slab": {"atoms": 24, "thickness_A": 21.2, "surface_cell": {"a": 3.98, "b": 7.05, "gamma": 73.6}}}, "ground_state": {"method": "r²SCAN+rVV10", "program": "dft", "energy_above_hull_meV_per_atom": 21, "magnetic_order": "none"}, "notes_on_the_results": {"notes": ["As cut, the slab has an electric field inside, from a polar cut or from charge that passes between its sides, and it wasn't relaxed. Another termination of this face needn't have one. Such a field tilts a slab's levels, and makes its energy depend on its thickness. So its figures are unreliable, and none is given as a value."], "on_the_method": {"known_error": "None applies, since it gives no value."}}, "run_times": {"this_property": ["The learned potential PET-OMat, first guess at the structure, which DFT may not use (6 atoms): 7 s on 4 vCPUs (AMD EPYC).", "The learned potential PET-OMat, screening and relaxations of candidate slabs, 5 runs (at most 128 atoms): from 35 s (1 face) to 3.1 min (14 faces) on 16 vCPUs, summing to 6.0 min.", "r²SCAN+rVV10 relaxation in a fixed cell (36 atoms, 8 k-points, cell with vacuum, 5 steps): 5 s on one H100 GPU.", "r²SCAN+rVV10 relaxation in a fixed cell (54 atoms, 8 k-points, cell with vacuum, 5 steps): 89 s on 16 vCPUs (AMD EPYC).", "r²SCAN+rVV10 single point, 7 runs: from 16 s (6 atoms, 204 k-points) to 3.7 min (36 atoms, 15 k-points, cell with vacuum) on 4 vCPUs, summing to 7.9 min.", "r²SCAN+rVV10 single point, 21 runs: from 21 s (12 atoms, 112 k-points) to 7.0 min (72 atoms, 50 k-points, cell with vacuum) on 16 vCPUs (AMD EPYC), summing to 37 min.", "r²SCAN+rVV10 single point with band energies (54 atoms, 15 k-points, bands at 22 k-points, cell with vacuum): 2.8 min on 16 vCPUs (AMD EPYC).", "r²SCAN+rVV10 single point with band energies, 2 runs (6 atoms, 135 k-points, bands at 1 k-point): 17 s each on 4 vCPUs (AMD EPYC).", "HSE06 single point with band energies (6 atoms, 135 k-points, bands at 1 k-point): 52 s on 16 vCPUs (Intel Xeon).", "HSE06 single point (36 atoms, 6 k-points, cell with vacuum): 21 min on 16 vCPUs (AMD EPYC).", "Together these used 19 vCPU-hours and 5 s of an H100.", "These runs were for 8 cuts of its faces together."]}}